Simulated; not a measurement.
{"formula": "Zr2Ir3Sn2", "space_group": "R3m", "property": "Mössbauer parameters", "of": {"nucleus": "193Ir"}, "method": {"name": "r²SCAN", "program": "dft", "known_error": "These runs use the DFT code's usual PAW data, as the ground state did."}, "notes": ["The hyperfine field rests on the calculated magnetic order, leaves out its orbital and dipolar parts, which can be as large, and isn't given as a value. It has hardly been tested at this nucleus, and may be several times off.", "Spin–orbit coupling is left out, which can move the gradients at and beside Ir and Sn. In our tests it moved some heavy elements' by next to nothing, and Bi's in Bi₂Se₃ by over half.", "The gradients are those of the magnetic state, whose order, uneven filling of the orbitals or slight distortion can give a site a gradient or an asymmetry that the structure's symmetry forbids.", "The remaining notes are on the crystal's structure and ground state.", "The magnetic orders were compared without spin–orbit coupling, which is strong on Ir, and can change which is lowest.", "r²SCAN can give a metal moments that are too large, or that the real one lacks, and can choose the wrong order."], "values": {"sites": {"Ir1": {"isomer_shift_mm_per_s": 0.51, "quadrupole_splitting_mm_per_s": 1.04, "Vzz_1e21_V_per_m2": 6.75, "asymmetry": 0, "Vzz_axis": "along c (along its bonds to Sn and Zr)", "contact_hyperfine_field_T": null}, "Ir2": {"isomer_shift_mm_per_s": 0.2, "quadrupole_splitting_mm_per_s": -0.33, "Vzz_1e21_V_per_m2": -2.14, "asymmetry": 0, "Vzz_axis": "along c (along its bonds to Sn and Zr)", "contact_hyperfine_field_T": null}, "Ir3": {"isomer_shift_mm_per_s": -0.75, "quadrupole_splitting_mm_per_s": -0.01, "Vzz_1e21_V_per_m2": -0.089, "asymmetry": 0, "Vzz_axis": "along c (along its bonds to Sn and Zr)", "contact_hyperfine_field_T": null}}, "mean_isomer_shift_mm_per_s": -0.01}, "structure": {"cell": {"a": 4.547, "c": 22.301}, "sites": [["Zr", "3a", 0, 0, 0], ["Zr", "3a", 0, 0, 0.4928], ["Ir", "3a", 0, 0, 0.1221], ["Ir", "3a", 0, 0, 0.6204], ["Ir", "3a", 0, 0, 0.8729], ["Sn", "3a", 0, 0, 0.2505], ["Sn", "3a", 0, 0, 0.7438]], "relaxed_in": "r²SCAN", "starting_structure": "a guess, made by putting other elements into a structure that a learned potential had relaxed, and scaling its cell"}, "ground_state": {"method": "r²SCAN", "program": "dft", "energy_above_hull_meV_per_atom": 33, "magnetic_order": "ferromagnetic"}, "notes_on_the_results": {"notes": ["The parameters are for atoms at rest. Velocities are for the γ ray of 73 keV. The splitting has the sign of eQVzz, for the ground level's tabulated quadrupole moment Q of +751 mb (Stone, IAEA, INDC(NDS)-0833, 2021). A site's number counts its element's sites in the structure's order.", "At Ir1 the calculation gives a contact hyperfine field of +59.1 T, counted as positive along the crystal's net spin moment.", "At Ir2 the calculation gives a contact hyperfine field of +61.4 T, counted as positive along the crystal's net spin moment.", "At Ir3 the calculation gives a contact hyperfine field of +41.2 T, counted as positive along the crystal's net spin moment.", "By Löwdin's projections in the DFT code, Ir1's d orbitals hold 8.10 electrons, and dxy + dx²−y² − (dxz + dyz)/2 − dz² is +0.06, with z along the axis of Vzz; Ir2's d orbitals hold 8.13 electrons, and dxy + dx²−y² − (dxz + dyz)/2 − dz² is −0.01, with z along the axis of Vzz; Ir3's d orbitals hold 8.14 electrons, and dxy + dx²−y² − (dxz + dyz)/2 − dz² is −0.04, with z along the axis of Vzz. These counts move charge from anions to cations, so they compare only between sites with like neighbours, and to about 0.03 electron. A positive imbalance makes Vzz more positive, but uneven p orbitals, which aren't counted, often outweigh it.", "The isomer shift is against Ir metal, from the density at the nucleus by a straight line that is fitted to the measured shifts of 7 sites. So few sites make the known error itself unsure, and five of them are complex ions, which we calculated in salts of our own choice."]}, "run_times": {"this_property": ["r²SCAN single point with electric field gradients (7 atoms, 2,916 k-points, spin-polarised): 3.2 min on 16 vCPUs (Intel Xeon).", "r²SCAN single point with electric field gradients on a coarser k-mesh as a check (7 atoms, 1,372 k-points, spin-polarised): 2.4 min on 4 vCPUs (Intel Xeon).", "r²SCAN single point (7 atoms, 864 k-points, spin-polarised): 33 s on 16 vCPUs (AMD EPYC).", "Together these used 69 vCPU-minutes."]}}